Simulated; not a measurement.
{"formula": "Ti4Mn3Pt", "space_group": "Pmmm", "property": "optical response and colour of a metal", "method": {"name": "r²SCAN", "program": "dft", "known_error": "In our tests on 21 metals, its reflectance near 633 nm missed the measured one by 4 percentage points in the median, but by 19 to 28 in copper, TiN and AuAl₂, and in an earlier test by 38 in VN."}, "notes": ["The spectrum is that of independent particles, without local fields or spin–orbit coupling. The free electrons' damping isn't calculated, but taken as 0.1 eV. The transitions between bands are smeared by 0.1 eV, and their lifetimes, which would smooth peaks and dips, are left out.", "A reflectance is a flat surface's at normal incidence, and the colour is that of its mirror reflection in daylight. They and ε are means over polarisations. The film is free-standing and has that mean ε, and the sunlight is AM1.5G. The sphere is far smaller than the wavelength, and a value for a range is a mean over photon energy. The dip is the lowest clear local minimum from 390 to 750 nm, and its place is only rough.", "These are the figures of the magnetic order that is given, and can change much with that order. The plasma energy and colour can be far off if the moments are false.", "The lowest plasmon is taken as the first energy at which ε₁ rises through zero with an ε₂ under 2, or under 5 if that zero is sharp. The strongest peak of energy loss can lie far higher. Over 8 eV ε₁ often grazes zero, so the plasmon can be many eV wide, and another zero could have counted. Its energy hasn't been tested against measurement.", "The remaining notes are on the crystal's structure and ground state.", "r²SCAN can give a metal moments that are too large, or that the real one lacks, and can choose the wrong order."], "structure": {"cell": {"a": 3.048, "b": 4.33, "c": 8.391}, "sites": [["Ti", "1a", 0, 0, 0], ["Ti", "1c", 0, 0, 0.5], ["Ti", "2r", 0, 0.5, 0.2347], ["Mn", "1f", 0.5, 0.5, 0], ["Mn", "2s", 0.5, 0, 0.2507], ["Pt", "1h", 0.5, 0.5, 0.5]], "relaxed_in": "r²SCAN", "starting_structure": "a calculated one from the Alexandria database"}, "values": {"unscreened_plasma_energy_of_free_electrons_eV": 3.98, "least_unscreened_plasma_energy_over_polarisations_eV": 3.49, "polarisation_of_plasmon_and_onset": "along a", "lowest_plasmon_eV": 14.9, "interband_onset_eV": null, "reflectance_percent": {"450 nm": 54, "550 nm": 53, "633 nm": 55, "650 nm": 56}, "permittivity_at_633_nm": {"ε1": 3.6, "ε2": 25}, "dip_in_reflectance": {"wavelength_nm": 520, "reflectance_percent": 52}, "interband_ε2": {"0.5 eV": 54, "0.75 eV": 40, "1 eV": 33, "1.25 eV": 35, "1.5 eV": 33, "2 eV": 24, "3 eV": 24, "5 eV": 10}, "colour_CIELAB": {"L*": 78, "a*": 2, "b*": 0, "C*": 2}, "sunlight_absorbed_by_an_opaque_piece_percent": 42, "daylight_through_a_10_nm_film_percent": 19, "width_of_hyperbolic_range_eV": 0.0, "absorption_of_a_small_sphere_in_water_um2_per_um3": {"400 to 700 nm": 9.9, "700 to 1350 nm": 4.0}, "mean_interband_ε2_from_800_to_2500_nm": 37}, "ground_state": {"method": "r²SCAN", "program": "dft", "energy_above_hull_meV_per_atom": 30, "magnetic_order": "ferrimagnetic"}, "notes_on_the_results": {"notes": ["The free electrons' plasma energy is 3.98 eV (4.6 along a, 3.8 along b and 3.5 along c). The plasmon is given for light polarised along a, where the crystal conducts best. That polarisation's ε₁ first rises through zero at 0.88 eV, but with an ε₂ of 39 that is too damped to count as a plasmon. The lowest zero that is sharp, or has little loss, is the plasmon at 14.90 eV.", "For light polarised along a, the ε₂ of the transitions between bands is already over 1 at 0.3 eV, the lowest energy that is looked at, so no onset is given. A clear window, in which it stays under 1 just above the plasmon, is looked for only where the plasmon lies under 5 eV.", "At 633 nm, depending on the polarisation, it reflects 56% along a, 54% along b and 55% along c, a contrast of 3 points by the unrounded values.", "The absorption of a small sphere of it in water has no strong, clear peak between 0.5 and 5 eV, but rises to 44 μm² per μm³ by 5 eV. The sphere's plasmon needs ε₁ near −3.5 and a small ε₂.", "From 3.17 eV to 3.55 eV, ε₁ is negative for one polarisation and positive for another, and that is the widest of several such stretches. But to count as hyperbolic it has to be larger in size than ε₂ in both, and no such range is 0.05 eV wide. Within that stretch it comes nearest at 3.46 eV, where ε is −1.2 + 21i along a, 2.0 + 23i along b and −2.0 + 24i along c."]}, "run_times": {"this_property": ["r²SCAN single point with independent-particle optics (8 atoms, 704 k-points, 75 empty bands, k·p interpolation between the k-points, spin-polarised): 13 min on 16 vCPUs (AMD EPYC)."]}}